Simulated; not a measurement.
{"formula": "TiTa2V2B6", "space_group": "Cmmm", "property": "electric field gradients and quadrupole couplings", "method": {"name": "r²SCAN", "program": "dft", "known_error": "In our tests on 74 crystals, 83 quadrupole couplings of various elements lay typically 10% from the measured ones, and within 25% four times in five, though small ones can be far off."}, "notes": ["The gradients are for atoms at rest. Vzz is the tensor's principal value of largest size. A coupling is the size of eQVzz/h, for the isotope's tabulated quadrupole moment Q (Stone, IAEA, INDC(NDS)-0833, 2021). A site's number counts its element's sites in the structure's order.", "Spin–orbit coupling is left out, which can move the gradients at and beside Ta. In our tests it moved some heavy elements' by next to nothing, and Bi's in Bi₂Se₃ by over half."], "caution": "Some of these results are doubtful; see the notes after them.", "values": {"sites": {"Ti": {"Vzz_1e21_V_per_m2": 1.42, "asymmetry": 0.32, "isotope": "49Ti", "quadrupole_coupling_size_MHz": 8.5, "highest_NQR_line_MHz": 1.8}, "Ta": {"Vzz_1e21_V_per_m2": 6.99, "asymmetry": 0.16, "isotope": "181Ta", "quadrupole_coupling_size_MHz": 536, "highest_NQR_line_MHz": 114}, "V": {"Vzz_1e21_V_per_m2": 1.55, "asymmetry": 0.55, "isotope": "51V", "quadrupole_coupling_size_MHz": 1.95, "highest_NQR_line_MHz": 0.405}, "B1": {"Vzz_1e21_V_per_m2": -0.16, "asymmetry": 0.94, "Vzz_axis": "along b", "isotope": "11B", "quadrupole_coupling_size_MHz": 0.155, "highest_NQR_line_MHz": 0.088}, "B2": {"Vzz_1e21_V_per_m2": 0.24, "asymmetry": 0.97, "isotope": "11B", "quadrupole_coupling_size_MHz": 0.24, "highest_NQR_line_MHz": 0.138}, "B3": {"Vzz_1e21_V_per_m2": 0.2, "asymmetry": 0.57, "Vzz_axis": "along a", "isotope": "11B", "quadrupole_coupling_size_MHz": 0.197, "highest_NQR_line_MHz": 0.104}}}, "structure": {"cell": {"a": 3.048, "b": 22, "c": 3.187}, "sites": [["Ti", "2a", 0, 0, 0], ["Ta", "4i", 0, 0.3816, 0], ["V", "4j", 0, 0.1973, 0.5], ["B", "4i", 0, 0.2724, 0], ["B", "4j", 0, 0.0828, 0.5], ["B", "4j", 0, 0.4603, 0.5]], "relaxed_in": "r²SCAN", "starting_structure": "a calculated one from the Open Quantum Materials Database"}, "ground_state": {"method": "r²SCAN", "program": "dft", "energy_above_hull_meV_per_atom": 32, "magnetic_order": "none"}, "notes_on_the_results": {"notes": ["By Löwdin's projections, B1's p orbital along the axis of Vzz holds 0.95 electrons, and the two across it 0.89 each on average; B2's p orbital along the axis of Vzz holds 0.92 electrons, and the two across it 0.90 each on average; B3's p orbital along the axis of Vzz holds 0.84 electrons, and the two across it 0.91 each on average. These counts move charge from anions to cations, so they compare only between sites with like neighbours, and to about 0.03 electron. In our tests an imbalance of under 0.2 electron followed the gradient poorly.", "At Ti, Ta and V, a coarser mesh of k-points may change the gradient by up to a quarter, or by 0.04 × 10²¹ V/m² where it is small.", "Where the asymmetry is near 1, Vzz's sign and axis say little."]}, "run_times": {"this_property": ["r²SCAN single point with electric field gradients (11 atoms, 2,520 k-points): 15 s on 16 vCPUs (AMD EPYC).", "r²SCAN single point with electric field gradients (11 atoms, 960 k-points): 24 s on 4 vCPUs (AMD EPYC).", "r²SCAN single point (11 atoms, 960 k-points): 32 s on 4 vCPUs (AMD EPYC).", "Together these used 7.7 vCPU-minutes."]}}